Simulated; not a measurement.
{"formula": "Y2Ti2O7", "space_group": "Fd-3m", "property": "the optical frequencies, with the atoms that move in each", "method": {"name": "lattice dynamics at Γ, starting from the crystal as relaxed in vdW-DF2", "program": "VASP 6.6.1", "run_in": "vdW-DF2", "as_run": ["VASP calculated the vibrations at Γ from displacements in vdW-DF2, for the relaxed crystal."], "in_general": "The harmonic frequencies at the zone centre of the primitive cell are calculated in the ground state's own method and magnetic order, for a metal or an insulator. They leave out the longitudinal shift, anharmonicity and the rest of the zone, so they can't show that a crystal is stable. Against 15 or more crystals' measurements, r²SCAN's and HSE06's highest frequency was typically 2 or 3% off, more if soft. Our DFT code gives the force constants, or VASP the forces on displaced atoms, from which our own scripts take them. The scripts impose the crystal's symmetry and the acoustic sum rule, and find the modes.", "caveats": ["An imaginary frequency means that in vdW-DF2 the crystal would distort along that vibration."]}, "notes": ["VASP calculated the vibrations at Γ from displacements in vdW-DF2, for the relaxed crystal."], "caution": "Some of these results are doubtful; see the notes after them.", "structure": {"origin_choice": 2, "cell": {"a": 10.303}, "sites": [["Y", "16c", 0, 0, 0], ["Ti", "16d", 0.5, 0.5, 0.5], ["O", "8a", 0.125, 0.125, 0.125], ["O", "48f", 0.4208, 0.125, 0.125]], "relaxed_in": "vdW-DF2", "starting_structure": "a measured one from the Crystallography Open Database"}, "values": {"lowest_optical_vibration_at_Γ_in_cm⁻¹": -46, "highest_vibration_at_Γ_without_the_longitudinal_shift_in_cm⁻¹": 730}, "notes_on_the_results": {"notes": ["Optical vibrations at Γ in cm⁻¹, each with the element that has the largest share of its kinetic energy: 46i (×3, 86% Ti), 45i (×3, 76% Ti), 39 (×3, 86% Y), 80 (×2, 92% Y), 106 (×3, 60% Y), 171 (×3, 51% O), 177 (×2, 78% O), 238 (×3, 75% O), 244 (×3, 100% O), 276 (×3, 100% O), 276 (49% O), 280 (×3, 100% O), 300 (×2, 100% O), 343 (×3, 60% Ti), 372 (47% Y), 402 (45% Ti), 416 (×3, 86% O), 419 (×3, 100% O), 450 (×2, 74% Ti), 478 (100% O), 499 (×3, 100% O), 511 (×3, 70% O), 538 (×3, 100% O), 550 (×3, 100% O), 730 (×3, 100% O). In a polar crystal these are the transverse frequencies.", "An imaginary frequency means that in vdW-DF2 the crystal would distort along that vibration. Moving the atoms along the vibration at 46i cm⁻¹ would lower the space group to I-42d, R32 or Ima2, or further, depending on how its components are combined.", "With an imaginary vibration, no element's frequency in step with its copies is given, nor the root mean square of all."]}, "run_times": {"this_calculation": ["VASP, vdW-DF2 forces in one displaced cell for Γ phonons, 10 runs (22 atoms, 4×4×4 k-mesh): 4.5 to 51 min each on 16 vCPUs, summing to 2.0 h."]}}